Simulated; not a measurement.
{"formula": "La4IrSn", "space_group": "P2_1/m", "property": "orbital make-up of the electronic states", "method": {"name": "r²SCAN, with Löwdin's projections of the states", "program": "our DFT code", "known_error": "In our tests on 61 crystals, our DFT code and VASP agreed within 0.05 eV on a centre and 1 point on a share nine times in ten, but another choice of orbitals often changes a share by 10 to 60% of itself, and typically moves a centre by 0.1 eV, or by 0.3 for an early metal's d and 0.7 for a metal's p."}, "notes": ["Our DFT code projects the states on free atoms' orbitals, made orthogonal by Löwdin's method, and our own script averages over energy, so counts and shares are approximate.", "A shell's centre is the mean energy of the middle 80% of its filled states, over all its element's atoms, and its marks are the means around their 10% and 90% points. Its count includes its share of the bonds, so a formally empty shell has one too.", "Energies are from the Fermi level, and states are counted down to −12 eV, or −17 for La 5d, Sn 5s and Sn 5p. A shell may have gaps between its marks, so its centre is a mean and needn't be a level. Weight in a distant band can pull a mark far out, and the centre too.", "Densities of states are of both spins, and are converged to about 5%, except beside narrow peaks and in dips. Those at the Fermi level are averaged over about 0.1 eV, so beside a steep edge they take in its tail.", "The rest of the states lies in shells that aren't named, such as most elements' outer s, or in no orbital, as between the atoms. Most metals' empty p shells aren't projected on, so their neighbours' counts and shares take in part of that weight.", "The d shell of La is wide enough to take in part of the neighbours' states, so its weight in the filled states and at the Fermi level can be too high.", "The f shell of La is empty in the free atom, so its count is mixed in from other states, and its weight in the filled states and at the Fermi level depends much on the projection.", "These states are calculated without spin–orbit coupling, which would split Ir 5d and Sn 5p."], "caution": "The crystal's structure or ground state is in some doubt; see the notes after the results.", "values": {"filled_shells": {"La 5d": {"electrons_per_atom": 2.1, "centre_eV": -1.7, "lower_mark_eV": -3.9, "upper_mark_eV": -0.2}, "La 4f": {"electrons_per_atom": 0.2, "centre_eV": -1.67, "lower_mark_eV": -3.2, "upper_mark_eV": -0.2}, "Ir 5d": {"electrons_per_atom": 7.9, "centre_eV": -2.83, "lower_mark_eV": -3.2, "upper_mark_eV": -2.2}, "Sn 5s": {"electrons_per_atom": 1.4, "centre_eV": -6.98, "lower_mark_eV": -7.2, "upper_mark_eV": -6.1}, "Sn 5p": {"electrons_per_atom": 3.0, "centre_eV": -1.59, "lower_mark_eV": -2.6, "upper_mark_eV": -0.7}}, "states_at_the_fermi_level_per_eV_per_atom": 0.72, "mean_states_per_eV_per_atom_in_ranges_from_the_fermi_level": {"−1.5 to 0 eV": 0.79, "−0.3 to 0 eV": 0.95, "0 to 0.3 eV": 0.84, "0 to 1.5 eV": 1.26}, "shares_at_the_fermi_level_percent": {"La 5d": 67, "La 4f": 7, "Sn 5p": 7, "Ir 5d": 5, "Sn 5s": 1, "the rest": 14}, "states_at_the_fermi_level_per_eV_per_atom_of_its_element": {"La 5d": 0.73, "La 4f": 0.076, "Ir 5d": 0.2, "Sn 5s": 0.024, "Sn 5p": 0.29}}, "structure": {"cell": {"a": 6.484, "b": 7.209, "c": 8.413, "beta": 95.16}, "sites": [["La", "2e", 0.102, 0.25, 0.0671], ["La", "2e", 0.8426, 0.25, 0.6267], ["La", "4f", 0.3978, 0.5052, 0.7801], ["Ir", "2e", 0.6811, 0.25, 0.9392], ["Sn", "2e", 0.2868, 0.25, 0.4446]], "relaxed_in": "r²SCAN", "starting_structure": "a calculated one from the Alexandria database"}, "ground_state": {"method": "r²SCAN", "program": "our DFT code", "energy_above_hull_meV_per_atom": 66, "magnetic_order": "antiferromagnetic"}, "notes_on_the_results": {"notes": ["Within 1.5 eV of the Fermi level the density of states, per eV and atom and averaged over about 0.1 eV, is highest (1.92) at the upper end of that range. Within 1.5 eV of the Fermi level it is lowest (0.45) at −1.05 eV.", "The remaining notes are on the crystal's structure and ground state.", "DFT often gives a metal weak moments that the real one lacks, so this one's may not be real."]}, "run_times": {"this_property": ["Our DFT code, r²SCAN single point with density of states, 2 runs (12 atoms, 150 k-points, 720-point k-mesh for the density of states, spin-polarised): 3.2 to 7.7 min each on 16 vCPUs."]}}